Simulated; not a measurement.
{"defect": "a dangling bond on C, backed by three Si", "passivant": "F", "place": "0.9 Å into the 4H-SiC from interface 2, the C face, (000-1), of 4H-SiC under SiO₂", "stack": "SiO₂ on the polar faces of 4H-SiC (model 3)", "series": ["one dangling bond's passivants (at H187, a dangling bond on C, backed by three Si) in a stack of SiO₂ on the polar faces of 4H-SiC (model 3), by the passivant", "F on the dangling bonds in a stack of SiO₂ on the polar faces of 4H-SiC (model 3)"], "model": "The clean cell has 280 atoms and is 11.1 × 11.1 Å in the plane. It repeats 15 Å of 4H-SiC and 12 Å of amorphous SiO₂, with no vacuum. In the plane the 4H-SiC has r²SCAN's lattice constant (a = 3.078 Å). The film is one small, fully bonded network of about 2.2 g/cm³, which stands in for the glass. Interface 1 has 11 Si–O bonds to the film, with one C adatom on a hollow between three Si (the H3 site). Interface 2 has six C–Si and three C–O bonds to the film. The cell is one of 48 networks that were annealed by switching bonds under a model of springs, with eight H atoms on chosen sorts of site. The learned potential PET-MAD relaxed the lowest, and r²SCAN chose among eight for a low energy, a clean gap, a small field in the channel and a usual density. The cell was aged until 47 anneals and pushes with PET-MAD proposed nothing that r²SCAN put 0.01 eV lower. r²SCAN then relaxed its atoms and its period. A real interface has many local structures, and this is only one.", "method": "Plane-wave PAW DFT in our DFT code, with waves that fade out about a cutoff of 510 eV and end at 561, the one k-point (¼, ¼, ¼) and 0.01 eV of Gaussian smearing. The meta-GGA r²SCAN and the screened hybrid HSE06 each relaxed all the atoms, at a fixed lattice. The learned potential PET-MAD, which knows no charge, relaxed 11 starts of the bare defect and 40 with the passivant, and proposed their forms. Rough neutral single points, and then the relaxed states' orbitals, suggested which charges could be stable with the Fermi level between about -1.6 and 4.7 eV on HSE06's scale below. No charge past ±4 was tried, nor past ±2 in a cell that differs from the clean one only by an O atom or an added H. r²SCAN relaxed the likeliest forms, and any that were built by rule, with the charge +1, 0 or −1 when bare and 0 with the passivant. In each charge that the passivated one held, it also relaxed any new form among the lowest two that another learned potential found from those forms and 32 or more distortions. For the passivated defect that search had two rounds, whose starts and forms are counted together, repeats included. The second had more and other distortions, and handed up to twice as many forms to r²SCAN. HSE06 relaxed the lowest of them, and further starts. Each charge's lowest state was then solved again with a free spin and a search for lower electronic states. A charge counts only if it stays at the defect, and its periodic images are removed by this study's own solution of Komsa and Pasquarello's model for layered dielectrics. The single points are only of the charges that HSE06 holds. So small a cell can't show a shallow level. A layer's band edges are calculated apart, in the same functional on a k-mesh, and lined up by the potential at its inner atoms. They are the bulk material's, and lack a thin layer's confinement, though a monolayer's are those of the lone sheet. A crystal's have r²SCAN's shift from spin–orbit coupling, which nothing else has, and a glass's lie in the tails of its bands. No energy has vibrations or temperature.", "known_errors": "Against 10 measured activation energies of H₂'s reaction with dangling bonds and of the H's loss, with zero-point terms, HSE06 was 0.35 eV off on average (16% of their size). That missed our marks, but beat predicting no change between like cases. The others' mean misses were: HISS 0.36 eV (17%), r²SCAN 0.39 eV (18%). At the Si and Ge of a channel, its barriers counted from H₂ in the gas were on average 0.33 eV too low (21%), and its energies to free an H atom 0.48 eV too high (18%). Some of the measured barriers count from H₂ dissolved in the oxide, which could move that first error by 0.1 eV (6%) either way. Those are all in Si, SiGe, SiC or SiO₂, and no other material's, passivant's or step's energy was checked. r²SCAN's anharmonic X–H stretches were on average 2.6% from 12 measured ones, some of them on free surfaces. That failed our check, as it did no better between like cases than predicting no change. Against 10 measured levels of dangling bonds at Si and SiC under SiO₂, HSE06 was 0.58 eV off on average (28% of the gap). That failed our check, as it did no better between like cases than predicting no change. On Si its +1/0 levels were on average 0.31 eV too low (28%), and its 0/−1 levels 0.13 eV too high (12%). On SiC those of a C adatom over a second-layer C, which may not be the measured centre, were 2.01 eV too high (62%). On the hollow site, which was tried afterwards, its +1/0 level was 0.43 eV too low (13%), and its 0/−1 level 0.92 eV too high (28%). Against 46 measured levels of main-group defects in bulk crystals, placed in the middle of such stacks' channels, HSE06 gave a value for 43, and was 0.13 eV off on average (7% of the gap). That missed our marks, but beat predicting no change between like cases. Against 24 measured levels of transition metals placed likewise, HSE06 was 0.18 eV off on average (13% of the gap). That passed our check. Against 9 measured levels in insulators, which are less surely assigned, HSE06 gave a value for 7, and was 0.54 eV off on average (8% of the insulator's calculated gap), mostly too low. That missed our marks, but beat predicting no change between like cases. Against 36 measured valence offsets at insulators, HSE06 was 0.73 eV off on average (36% of their size), mostly too low. That missed our marks, but beat predicting no change between like cases. HSE06's isotropic hyperfine couplings were a median of 22% from 9 measured ones. That missed our marks, but beat predicting no change between like cases. This stack's HSE06 barrier for holes from 4H-SiC into amorphous SiO₂, at its (0001) face, is 0.30 eV (11%) under the median of 4 laboratories' measurements, which span 1.1 eV. This stack's HSE06 barrier for electrons from the valence edge of 4H-SiC into amorphous SiO₂, at its (0001) face, is 1.05 eV (18%) under one laboratory's measurement. A 4×4 k-mesh moved r²SCAN's formation energies of seven defects by up to 0.03 eV (about 1%) in a stack on Si that is 12 Å wide, and a Si vacancy's by 0.18 eV (about 5%) in one of 11 Å. The search for forms had one round unless the method says two, and it can miss a lower one, above all in a glass. After one round, a harder search put some charge over 0.1 eV lower in r²SCAN in 18 of 70 random defects, by 0.55 eV on average (19% of those formation energies) and up to 1.3. After two, a third round did so in 8 of 50 others, by 0.47 eV on average (23% of those formation energies) and up to 1.0. A state with fewer than two unpaired electrons had our DFT code's light search for lower electronic states, and its standard one lowered none of 180 such states. In 139 defects, VASP's r²SCAN levels on the same structures differed by 0.02 eV on average (0.8% of the first layer's HSE06 gap). In 73 cases drawn at random, a wider search from another seed found a passivated form over 0.1 eV lower in r²SCAN for 21, by up to 3.44 eV (74% of its binding energy). In 69 cases, VASP's r²SCAN binding energy on the same structures differed by 0.03 eV on average (0.5%).", "notes": ["The stack was built round an H atom at this site, so a larger passivant may have less room than one that was there as the insulator grew.", "In each charge the search preferred forms in which the passivant stays as a cap on that atom. One with other bonds can be lower.", "The lone interstitial: In HSE06's charge +1 it brings the new bonds C98–F281 and Si112–F281. In HSE06's charge −1 it brings the new bonds Si110–F281, Si112–F281 and Si114–F281.", "Bare: At a level outside the gap of 4H-SiC, one of the two charges would in time give its carrier to those bands. It stays at the defect here, since this thin cell's gap is wider or its own atoms hold it.", "With the passivant: No other charge was run, as no form had an orbital at the defect that could take one in that range. This cell can't show a shallow level.", "The interstitial F that some binding energies count from isn't at the named place in every charge. In HSE06 its charge −1 lies 5.1 Å into the 4H-SiC."], "conventions": "Edges, levels and orbitals count from each functional's own valence edge of 4H-SiC, where that layer comes nearest to the bare defect, though a lone interstitial inside that layer counts from the edge at its own place. A built-in field makes that edge vary with depth, which moves any energy that changes the charge. A binding energy is what it takes to remove the passivant, and a reaction energy is negative where passivation gives energy off. An energy at an edge or at mid-gap has the Fermi level there in 4H-SiC, and each defect in its lowest held charge. Atoms keep their numbers in the clean stack, added ones follow those, and z runs across the layers. Each near atom is at its periodic image nearest the defect, so a bond may cross the cell's edge. An IAO charge is an atom's charge in our DFT code's intrinsic atomic orbitals.", "band_edges_eV": {"HSE06": {"4H-SiC": {"valence": 0.0, "conduction": 3.13}, "amorphous SiO₂": {"valence": -2.65, "conduction": 4.82}}, "HISS": {"4H-SiC": {"valence": 0.0, "conduction": 3.67}, "amorphous SiO₂": {"valence": -3.01, "conduction": 5.54}}, "TASK": {"4H-SiC": {"valence": 0.0, "conduction": 2.96}, "amorphous SiO₂": {"valence": -2.45, "conduction": 6.05}}, "r²SCAN": {"4H-SiC": {"valence": 0.0, "conduction": 2.6}, "amorphous SiO₂": {"valence": -2.22, "conduction": 4.14}}, "G₀W₀ from HSE06, in the bulk crystal, on HSE06's scale, with no like correction to the defect's levels": {"known_error": "G₀W₀'s edges aren't shown to be better than the hybrids'. It has no vertex terms or vibrations, its gap of Si is 1.41 eV, or 26% over the 1.12 measured at room temperature, and a start from r²SCAN made seven crystals' gaps 6 to 15% narrower.", "4H-SiC": {"valence": -0.68, "conduction": 3.01}}}, "binding_energy_eV": {"against a free F atom": {"with both in charge 0": {"HSE06": 4.03, "HISS": 4.0, "r²SCAN": 4.09}, "at the valence edge": {"HSE06": 4.03, "HISS": 4.0, "r²SCAN": 4.09}, "at mid-gap": {"HSE06": 4.03, "HISS": 4.0, "r²SCAN": 4.09}, "at the conduction edge": {"HSE06": 2.71, "HISS": 2.57, "r²SCAN": 2.9}}, "against interstitial F, as found at one place 7.1 Å into the 4H-SiC": {"at the valence edge, where HSE06 gives that the charge +1": {"HSE06": 4.1, "r²SCAN": 4.4}, "at mid-gap, where HSE06 gives that the charge −1": {"HSE06": 4.51, "r²SCAN": 4.2}, "at the conduction edge, where HSE06 gives that the charge −1": {"HSE06": 1.62, "r²SCAN": 1.71}}}, "reaction_energy_at_mid-gap_eV": {"exchanging atoms with F₂ molecules": {"HSE06": -3.25, "HISS": -3.36, "r²SCAN": -3.24}, "from HF, giving off 1/2 H₂": {"HSE06": -0.35, "HISS": -0.32, "r²SCAN": -0.42}}, "effect on the gap of 4H-SiC": {"bare, it has a deep level in the gap; with the passivant, it is neutral across the gap": ["HSE06", "HISS", "r²SCAN"]}, "lowest_held_charges_as_the_Fermi_level_rises_through_that_gap": {"bare": {"HSE06": ["0", "−1"], "HISS": ["0", "−1"], "TASK": ["0", "−1"], "r²SCAN": ["0", "−1"]}, "passivated": {"HSE06": ["0"], "HISS": ["0"], "r²SCAN": ["0"]}}, "charge_transition_levels_eV": {"bare": {"+1/0": {"HSE06": -0.16, "HISS": -0.13, "TASK": -0.36}, "0/−1": {"HSE06": 1.82, "HISS": 2.24, "TASK": 1.38, "r²SCAN": 1.42}}, "passivated": "No deep level was found."}, "agreement_of_the_functionals": {"spread_of_the_binding_energy_at_mid-gap": "0.09 eV, or 2% of HSE06's binding energy", "all_give_the_reaction_with_the_elements_one_sign": true, "all_give_one_effect_on_the_gap": true}, "bare_at_mid-gap_in_HSE06": [{"charge": "0", "net_spin_moment_mu_B": 1, "atoms": [{"atom": "C13", "bonds_angstrom": {"Si24": 1.838, "Si17": 1.839, "Si25": 1.843}, "bond_angles_degrees": [112.8, 114.6, 117.8], "iao_charge": -0.82, "iao_charge_in_the_clean_stack": -1.0}], "largest_move_of_a_host_atom_angstrom": {"within 5 Å": 0.16, "beyond": 0.01}, "hirshfeld_spins": {"C13": 0.61}, "hyperfine_couplings_MHz": [{"atom": "C13", "isotope": "C-13", "isotropic": 99.5, "principal_values": [34.8, 34.9, 228.7]}, {"atom": "Si24", "isotope": "Si-29", "isotropic": 32.1, "principal_values": [30.6, 31.3, 34.3]}, {"atom": "Si25", "isotope": "Si-29", "isotropic": 32.0, "principal_values": [30.8, 31.3, 33.9]}, {"atom": "Si17", "isotope": "Si-29", "isotropic": 31.1, "principal_values": [29.7, 30.6, 33.2]}], "localised_orbitals": [{"eV": 2.26, "spin": "down", "filling": 0.0, "share_on_the_near_atoms": 0.87, "largest_shares": {"C13": 0.57}}], "included_correction_for_periodic_images_eV": 0.0}], "passivated_in_HSE06": [{"charge": "0", "net_spin_moment_mu_B": 0, "atoms": [{"atom": "F281", "bonds_angstrom": {"C13": 1.427}, "iao_charge": -0.33}, {"atom": "C13", "bonds_angstrom": {"F281": 1.427, "Si17": 1.885, "Si24": 1.89, "Si25": 1.891}, "bond_angles_degrees": [105.5, 107.7, 108.9, 110.0, 111.2, 113.3], "iao_charge": -0.49, "iao_charge_in_the_clean_stack": -1.0}], "new_bonds_angstrom": {"C13–F281": 1.43}, "largest_move_of_a_host_atom_angstrom": {"within 5 Å": 0.09, "beyond": 0.05}, "included_correction_for_periodic_images_eV": 0.0, "near_atoms_angstrom": {"C13": [0.0, -0.05, 0.71], "F281": [0.0, 0.05, -0.71], "Si25": [-1.3, 1.19, 1.31], "Si17": [1.72, 0.43, 1.31], "Si24": [-0.36, -1.83, 1.24], "H189": [2.07, 2.13, -0.39], "O235": [2.65, -1.26, -0.68], "H188": [-0.81, 2.9, -0.34], "C14": [-0.83, 2.9, 0.75], "C3": [2.13, 2.15, 0.7], "C9": [-2.99, 0.69, 0.63], "C2": [2.94, -0.89, 0.72], "C6": [-2.09, -2.28, 0.62], "O251": [-0.85, -2.44, -1.97], "O274": [-2.71, -0.79, -1.76], "O228": [-2.19, 1.74, -1.94], "C40": [-1.27, 1.17, 3.19], "C39": [-0.39, -1.79, 3.16], "C32": [1.72, 0.43, 3.2]}}], "run_times": ["r²SCAN relaxation in our DFT code, 20 runs (279 to 281 atoms): 40 to 547 s each on 16 vCPUs (AMD EPYC, AMD EPYC 9755, AMD EPYC 9R45, Intel Xeon, Intel Xeon 6975P-C).", "search of the defect's forms with the learned potential PET-MAD, 5 runs (279 to 281 atoms): 194 to 705 s each on 16 vCPUs (AMD EPYC, Intel Xeon).", "r²SCAN single point with a search for lower states in our DFT code, 9 runs (279 to 281 atoms): 90 to 425 s each on 16 vCPUs (AMD EPYC, AMD EPYC 9755, Intel Xeon, Intel Xeon 6975P-C).", "r²SCAN rough single points on the proposed forms in our DFT code, 7 runs (279 to 281 atoms): 31 to 305 s each on 16 vCPUs (AMD EPYC 9R45, Intel Xeon, Intel Xeon 6975P-C, Intel Xeon Platinum 8488C).", "HSE06 relaxation in our DFT code, 8 runs (279 to 281 atoms): 174 to 733 s each on 16 vCPUs (AMD EPYC, AMD EPYC 9755, AMD EPYC 9R45, Intel Xeon, Intel Xeon 6975P-C).", "HSE06 single point with a search for lower states in our DFT code (280 atoms): 31 s on one H200.", "HSE06 single point with a search for lower states in our DFT code, 7 runs (279 to 281 atoms): 631 to 1,733 s each on 32 vCPUs (AMD EPYC 9755, Intel Xeon).", "HISS single point with a search for lower states in our DFT code, 4 runs (279 to 280 atoms): 626 to 1,842 s each on 32 vCPUs (AMD EPYC, AMD EPYC 9755, Intel Xeon).", "HISS single point with a search for lower states in our DFT code (280 atoms): 70 s on one H200.", "TASK single point with a search for lower states in our DFT code, 4 runs (279 to 280 atoms): 89 to 344 s each on 16 vCPUs (AMD EPYC, AMD EPYC 9755, AMD EPYC 9R45).", "relaxations with a learned potential, and not DFT, 8 runs (280 to 281 atoms): 7 to 13 s each on one shared H100."]}